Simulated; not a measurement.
{"formula": "YMg2Bi2", "space_group": "P-3m1", "property": "relaxed structure and formation energy", "method": {"name": "r²SCAN+rVV10", "program": "dft"}, "notes": ["A learned potential took the relaxation's first steps, and DFT finished it. No distortion of lower symmetry was looked for, except any that an order of spins or orbitals brings, so the crystal may be unstable against one.", "The values with spin–orbit coupling rest on a further run, with no atom moved. All the others leave it out. In our tests on four compounds of Pb, formation energies lay 0.12 eV per atom below measured enthalpies on average without the coupling, and 0.03 below with it.", "The hull is built from a list of measured and predicted phases of these elements, in the same method. Most of those were relaxed by a learned potential and then loosely by DFT, which in a few left the potential's cell as it was.", "In our tests the cohesive energies of 22 transition metals missed by 0.4 eV per atom on average, and a compound carries its elements' errors in proportion.", "Without spin–orbit coupling, which lowers free atoms of Tl, Pb, Bi and Po, the cohesive energy is too high.", "The states at the Fermi level are averaged over about 0.1 eV.", "The formation energy is relative to hcp Y (ferromagnetic in r²SCAN+rVV10, unlike the real metal; the moments lower that metal by about 40 meV per Y atom), hcp Mg and rhombohedral Bi.", "Our list of phases has no other structure of this formula, so none was compared."], "structure": {"cell": {"a": 4.748, "c": 7.321}, "sites": [["Y", "1a", 0, 0, 0], ["Mg", "2d", "1/3", "2/3", 0.357], ["Bi", "2d", "1/3", "2/3", 0.7609]], "relaxed_in": "r²SCAN+rVV10", "before_relaxation": {"source": "a calculated one from the Alexandria database", "space_group": "P-3m1", "cell": {"a": 4.853, "c": 7.307}, "sites": [["Y", "1a", 0, 0, 0], ["Mg", "2d", "1/3", "2/3", 0.3534], ["Bi", "2d", "1/3", "2/3", 0.7643]]}}, "values": {"formation_energy_eV_per_atom": -0.512, "energy_above_hull_meV_per_atom": 99, "cohesive_energy_eV_per_atom": 3.13, "band_gap_eV": 0.0, "states_at_fermi_level_per_eV_per_atom": 0.44, "unenhanced_sommerfeld_coefficient_mJ_per_K2_per_mol_of_atoms": 1.03, "density_g_per_cm3": 6.45, "volume_Å3_per_atom": 28.58, "magnetic_order": "none", "formation_energy_with_spin_orbit_eV_per_atom": -0.481, "band_gap_with_spin_orbit_eV": 0.0, "states_at_fermi_level_with_spin_orbit_per_eV_per_atom": 0.44, "dimensions_of_bonding": 3, "is_polar": false, "nearest_neighbours_Å": {"Mg–Bi": 2.87, "Y–Bi": 3.25}, "neighbours": {"Y": "6 Bi at 3.25 Å and 6 Mg at 3.79 Å", "Mg": "4 Bi (3 at 2.87 and 1 at 2.96 Å), 3 Mg at 3.45 Å and 3 Y at 3.79 Å", "Bi": "4 Mg (3 at 2.87 and 1 at 2.96 Å) and 3 Y at 3.25 Å"}, "lowest_mixture_of_other_formulas": [{"formula": "Mg3Bi2", "space_group": "P-3m1", "share_of_atoms": 0.5, "formation_energy_eV_per_atom": -0.31, "structure_is_from": "the Materials Project"}, {"formula": "YBi", "space_group": "Fm-3m", "share_of_atoms": 0.4, "formation_energy_eV_per_atom": -1.141, "structure_is_from": "the Materials Project"}, {"formula": "Mg", "share_of_atoms": 0.1}], "energy_above_that_mixture_meV_per_atom": 99}, "notes_on_the_results": {"notes": ["No lower state came from starting with parallel or opposed spins."], "on_the_method": {"known_error": "On compounds with a large volume per atom in our tests, it missed measured formation enthalpies by 0.06 eV per atom and volumes by 1.7% on average. Its competing phases and elements may have used any of our builds. Put on one zero, their energies agreed within 0.13 meV per atom in nine of ten, but about one magnetic run in fifty ended in another state."}}, "run_times": {"relaxation_and_ground_state": ["The learned potential PET-MAD, first guess at the structure, which DFT may not use (5 atoms): 13 s on 4 vCPUs (AMD EPYC).", "r²SCAN+rVV10 single point, 6 runs: from 7 s (5 atoms, 288 k-points, spin-polarised, light settings) to 12 s (5 atoms, 756 k-points) on 4 vCPUs, summing to 58 s.", "r²SCAN+rVV10 single point, 2 runs (10 atoms, 144 k-points, spin-polarised, light settings): 9 to 13 s each on 16 vCPUs (Intel Xeon).", "r²SCAN+rVV10 relaxation (5 atoms, 288 k-points, 5 steps): 16 s on 4 vCPUs (AMD EPYC).", "r²SCAN+rVV10 single point with band energies (5 atoms, 450 k-points, bands at 190 k-points): 6 s on 16 vCPUs (AMD EPYC).", "r²SCAN+rVV10 single point with density of states (5 atoms, 144 k-points, 1,152-point k-mesh for the density of states): 23 s on 4 vCPUs (Intel Xeon).", "r²SCAN+rVV10+SOC single point with density of states (5 atoms, 144 k-points, 1,152-point k-mesh for the density of states): 14 s on 16 vCPUs (Intel Xeon).", "Together these used 19 vCPU-minutes."]}}